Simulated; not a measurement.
{"formula": "Sn3S4", "space_group": "C2/m", "property": "electric field gradients and quadrupole couplings", "method": {"name": "r²SCAN+rVV10", "program": "dft", "known_error": "In our tests on 74 crystals, 83 quadrupole couplings of various elements lay typically 10% from the measured ones, and within 25% four times in five, though small ones can be far off."}, "notes": ["The gradients are for atoms at rest. Vzz is the tensor's principal value of largest size. A coupling is the size of eQVzz/h, for the isotope's tabulated quadrupole moment Q (Stone, IAEA, INDC(NDS)-0833, 2021). A site's number counts its element's sites in the structure's order.", "Spin–orbit coupling is left out, which can move the gradients at and beside Sn. In our tests it moved some heavy elements' by next to nothing, and Bi's in Bi₂Se₃ by over half."], "caution": "The crystal's structure or ground state is in some doubt; see the notes after the results.", "values": {"sites": {"Sn1": {"Vzz_1e21_V_per_m2": 15.0, "asymmetry": 0.22}, "Sn2": {"Vzz_1e21_V_per_m2": -11.9, "asymmetry": 0.43}, "S1": {"Vzz_1e21_V_per_m2": 5.72, "asymmetry": 0.77, "Vzz_axis": "towards a neighbouring Sn", "isotope": "33S", "quadrupole_coupling_size_MHz": 9.6, "highest_NQR_line_MHz": 5.26}, "S2": {"Vzz_1e21_V_per_m2": -12.0, "asymmetry": 0.71, "Vzz_axis": "at 86° to its shortest bond (to Sn)", "isotope": "33S", "quadrupole_coupling_size_MHz": 20.1, "highest_NQR_line_MHz": 10.8}}}, "structure": {"cell": {"a": 15.052, "b": 3.766, "c": 6.293, "beta": 108.37}, "sites": [["Sn", "2a", 0, 0, 0], ["Sn", "4i", 0.2588, 0, 0.2745], ["S", "4i", 0.1462, 0, 0.8425], ["S", "4i", 0.4189, 0, 0.7339]], "relaxed_in": "r²SCAN+rVV10", "starting_structure": "a calculated one from the Alexandria database"}, "ground_state": {"method": "r²SCAN+rVV10", "program": "dft", "energy_above_hull_meV_per_atom": 90, "magnetic_order": "none"}, "notes_on_the_results": {"notes": ["By Löwdin's projections, S1's p orbital along the axis of Vzz holds 1.44 electrons, and the two across it 1.57 each on average; S2's p orbital along the axis of Vzz holds 1.77 electrons, and the two across it 1.43 each on average. These counts move charge from anions to cations, so they compare only between sites with like neighbours, and to about 0.03 electron. In our tests such counts followed large changes of a gradient, but not always those of about 10%.", "The remaining notes are on the crystal's structure and ground state.", "In r²SCAN+rVV10, a gap as narrow as this crystal's is often half the real one, or less."]}, "run_times": {"this_property": ["r²SCAN+rVV10 single point with electric field gradients (7 atoms, 225 k-points): 11 s on 4 vCPUs (AMD EPYC).", "r²SCAN+rVV10 single point (7 atoms, 225 k-points): 14 s on 4 vCPUs (AMD EPYC).", "Together these used 1.7 vCPU-minutes."]}}